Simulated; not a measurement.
{"formula": "CsNbS4", "space_group": "C2/c", "property": "band gap", "method": {"name": "HSE06, without phonons or spin–orbit coupling, but for the values that name the coupling", "program": "dft", "known_error": "In our tests on 150 semiconductors to which it gave 1 to 4 eV, HSE06 missed the measured gap by 0.3 eV on average, and was up to about 1 eV too narrow in ionic ones."}, "notes": ["HSE06's band edges were sought on its k-mesh, at points where the ground state's bands lie at or near their edges, and where its own levels pointed to a narrower gap. So a place that symmetry doesn't fix is usually taken from those bands, and is only rough.", "Coordinates of k are in the reciprocal axes of the conventional cell."], "values": {"band_gap_eV": 1.68, "gap_type": "indirect, but nearly direct", "valence_top_at": "near k = (0.6, 0.02, −0.05)", "conduction_bottom_at": "zone-boundary point k = (0, 1, 0)", "least_direct_gap_eV": 1.71, "least_direct_gap_at": "zone-boundary point k = (0, 1, 0)", "band_gap_with_spin_orbit_eV": 1.68}, "structure": {"cell": {"a": 8.286, "b": 14.267, "c": 6.572, "beta": 89.56}, "sites": [["Cs", "4e", 0, 0.1325, 0.25], ["Nb", "4e", 0, 0.5542, 0.25], ["S", "8f", 0.0853, 0.2943, 0.8634], ["S", "8f", 0.1971, 0.4928, 0.0276]], "relaxed_in": "r²SCAN+rVV10", "starting_structure": "a calculated one from the Alexandria database"}, "ground_state": {"method": "r²SCAN+rVV10", "program": "dft", "energy_above_hull_meV_per_atom": 71, "band_gap_eV": 1.16, "magnetic_order": "none"}, "notes_on_the_results": {"notes": ["Spin–orbit coupling doesn't change the gap in r²SCAN on this structure, and so is taken not to change HSE06's."]}, "run_times": {"this_property": ["HSE06 single point with band energies (12 atoms, 48 k-points, bands at 2 k-points): 32 s on 32 vCPUs (Intel Xeon).", "r²SCAN single point, 2 runs (12 atoms): 8 s (36 k-points) and 14 s (96 k-points) on 4 vCPUs (Intel Xeon).", "r²SCAN single point with band energies, 2 runs (12 atoms, 36 k-points): 9 s (bands at 79 k-points) and 9 s (bands at 42 k-points) on 16 vCPUs (Intel Xeon).", "r²SCAN single point with band energies (12 atoms, 36 k-points, bands at 17 k-points): 10 s on 4 vCPUs (Intel Xeon).", "r²SCAN+SOC single point with band energies (12 atoms, 36 k-points, with a search for the band edges over many further k-points): 9 s on 16 vCPUs (Intel Xeon).", "Together these used 26 vCPU-minutes.", "Of these, the runs added for a study of the band edges with spin–orbit coupling (methods run: r²SCAN, r²SCAN+SOC) used 9.3 vCPU-minutes.", "A calculation may also rest on runs that weren't added for it."]}}